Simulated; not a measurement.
{"fragment": "HCOOH", "formula": "CH2O2", "covered_by": "CH2CHCH2*, 3 in the cell, or 2.7 a nm²", "face": "Mo(321)", "about": "Part of a network of reactions for the thermal atomic layer deposition of Mo on itself. The slab was cut from the crystal at rev-vdW-DF2's lattice (a = 3.149 Å), and is 8.2 Å thick, with its lowest 45% of atoms held. It has narrow (110) terraces, between close-packed steps. In rev-vdW-DF2's tests of this slab with Cl, CO and an adatom, a finer k-mesh than the energies' moved an energy of adsorption by up to 0.02 eV (0.9%), a wider cell (where the site was the same) by 0.010 eV (0.5%), and more held layers by 0.007 eV (0.4%), where the percentages are of those energies' mean size.", "method": "Plane-wave PAW DFT in our DFT code. rev-vdW-DF2 made the structures and vibrations, from starts that learned potentials proposed, and r²SCAN+rVV10, optB88-vdW and RPBE are single points on those structures. optB88-vdW is close kin to rev-vdW-DF2, so their agreement shows little. RPBE has no dispersion, so it binds large fragments too weakly, to the slab and to each other. A star marks what is adsorbed. Energies are electronic, with no zero-point energy unless they say so. PET-MAD ran with D3 dispersion. The slab is Mo66, with its lowest 30 atoms held, in a cell of 1.11 nm² by 25 Å, with a dipole correction. Its k-mesh is 2×2 shifted for structures and 3×3 for energies, which are extrapolated from a Gaussian smearing of 0.2 eV. Each energy had a search for lower electronic states. rev-vdW-DF2's also tested for a magnet, and the other methods have spin only where it found one. In a bond or a structure the slab's atoms are marked (s) and the layer's (l), and z is from the slab's highest atom under the layer alone. Atoms count as bonded within 1.22 times the sum of their covalent radii plus 0.1 Å, and hollows of different stacking aren't told apart. Wavenumbers are with the slab held still, so by the reduced mass the stretch of a bond to one of its atoms is too low, by up to about half where that atom is much the lighter. The layer is held still too, so the stretch of a heavy atom's bond to one of its light atoms can be several times too low. The layer's copies are spectators, and whatever the equation names is added to them. Every structure has that same count, which stay whole on the slab but are arranged anew, and its energy is taken against the layer alone, as its own search arranged it, which needn't be the lowest way. What is added can squeeze the spectators into the rest of a small cell, which can cost more than on a wide face at this coverage. Only a metal atom that is added, bare or in a complex, may bond to spectators, and not if one of its ligands is their like. Any other bond to one counts as another species, and so as another step. Whether such a layer would form, or last at a process's temperature, isn't tested here.", "the_layer_alone_in_rev-vdW-DF2": {"copies_by_their_bonds": {"C to 1 Mo; C to 2 Mo; C to 3 Mo; H to 1 Mo (×2)": 3}}, "known_errors": ["Against 9 binding energies of H, O and small molecules on Ru, Rh and Ir, derived from measurements, the mean absolute error was 0.33 eV (29% of the mean size) in rev-vdW-DF2, 0.49 (43%) in r²SCAN+rVV10, 0.33 (29%) in optB88-vdW and 0.29 (25%) in RPBE. In rev-vdW-DF2, all of them were too strong. RPBE's error is mostly that of NH₃ and two alkanes, which it binds too weakly or not at all. In rev-vdW-DF2, 7 differences between them of over 0.2 eV (0.61 on average) were 25% off, and 100% had the right sign. So rev-vdW-DF2 missed our pass mark (0.2 eV and 25%, with differences under 50% off and 85% right in sign). Trends between faces are barely tested. No measured case had a halogen, a precursor or a large ligand, or was on Mo or a compound.", "That check is of clean faces. Among spectators only two values were checked, water's binding among O on Ru and CO's barrier to burning among O on Rh (with 0.44 of a layer, against the measured 0.5), and the mean absolute error was 0.18 eV (20% of the mean size) in rev-vdW-DF2, 0.33 (37%) in r²SCAN+rVV10, 0.18 (21%) in optB88-vdW and 0.27 (30%) in RPBE. These are too few for a pass.", "A lower arrangement may exist. A fragment that is no step's reactant has seldom had such a start.", "Of 161 random states and tops on covered faces, a search twice as long from another seed found one lower by over 0.1 eV for 29 (18%), by 1.12 eV at most, and only a higher one for 25. It found one for 1 of the 2 that had none.", "In 14 random cases with no spin in the narrower cells, VASP's r²SCAN+rVV10 gave the saddles' heights over their two ends within 0.008 eV of this program's on average (1.0% of their mean size), and 0.04 eV at worst."], "search": "The learned potential PET-MAD relaxed 68 starts, and then 48 changes to the lowest. Some were set aside, as it bonded to a spectator (1 start). Another learned potential relaxed the lowest again. DFT relaxed 4 of the proposed structures.", "reaction": "HCOOH(g) → HCOOH*", "its_energy_eV": {"covered": {"rev-vdW-DF2": -1.63, "r²SCAN+rVV10": -1.88, "optB88-vdW": -1.67, "RPBE": -0.4, "range": "1.48 eV, 106% of their mean size (0.25 eV without RPBE)", "signs": "agree"}, "clean": {"rev-vdW-DF2": -1.76, "r²SCAN+rVV10": -2.05, "optB88-vdW": -1.76, "RPBE": -1.07}}, "rise_from_the_clean_face_eV": {"rev-vdW-DF2": 0.13, "r²SCAN+rVV10": 0.17, "optB88-vdW": 0.09, "RPBE": 0.67, "range": "0.58 eV, 219% of their mean size (0.08 eV without RPBE)", "signs": "agree"}, "in_rev-vdW-DF2": {"bonded": "O to 3 Mo; C to 3 Mo; O to 1 Mo", "bonded_on_the_clean_face": "O to 1 Mo (×2); C to 2 Mo", "bonds_to_the_slab_Å": {"O1–Mo(s)": [2.19, 2.19, 2.25], "C2–Mo(s)": [2.42, 2.47, 2.66], "O4–Mo(s)": [2.31]}, "own_bonds_Å": {"O1–C2": 1.43, "C2–H3": 1.11, "C2–O4": 1.45, "O4–H5": 1.0}, "bader_charge_e": -1.05, "bader_charges_e": {"O1": -1.11, "C2": 0.54, "H3": 0.05, "O4": -1.07, "H5": 0.54}, "work_function_eV": {"the_layer_alone": 3.6, "with_it": 3.65}, "wavenumbers_cm-1": "122 215 242 260 296 322 480 584 751 868 1063 1166 1243 2837 3175", "to_the_nearest_spectators_Å": ["H5–H(l) 2.65", "O1–C(l) 3.23", "H3–H(l) 3.32"], "structure_Å": "O1 0.00 0.00 0.66; C2 0.92 1.08 0.72; H3 0.55 1.83 1.45; O4 2.17 0.57 1.25; H5 2.17 -0.42 1.08; Mo(s) 0.09 0.51 -1.53; Mo(s) -2.08 -0.27 0.05; Mo(s) 0.21 -2.06 -0.06; Mo(s) 1.12 2.92 -0.85; Mo(s) 3.09 1.05 -0.81; H(l) 1.53 -2.48 2.62; C(l) -2.82 -0.88 1.98; H(l) 2.73 4.06 2.56"}, "run_times": ["a search for a fragment's layers with the learned potential PET-MAD (162 atoms): 6,556 s on 16 vCPUs (AMD EPYC).", "anneals by molecular dynamics, and relaxations with a learned potential, and not DFT (90 atoms): 117 s on one shared H100.", "relaxations with a learned potential, and not DFT, 2 runs (90 to 95 atoms): 1 to 2 s each on one shared H100.", "rev-vdW-DF2 relaxation of a slab in our DFT code, 9 runs (90 to 95 atoms): 80 to 466 s each on 16 vCPUs (AMD EPYC, Intel Xeon).", "rev-vdW-DF2 single point on a slab in our DFT code, with a search for lower electronic states, 4 runs (90 to 95 atoms): 73 to 850 s each on 16 vCPUs (AMD EPYC, Intel Xeon).", "a search for a fragment's poses with the learned potential PET-MAD (71 atoms): 361 s on 16 vCPUs (Intel Xeon).", "a search for a fragment's poses among spectators with the learned potential PET-MAD (95 atoms): 430 s on 16 vCPUs (Intel Xeon).", "r²SCAN+rVV10 single point on a slab in our DFT code, with a search for lower electronic states, 2 runs (90 to 95 atoms): 221 to 377 s each on 16 vCPUs (Intel Xeon).", "optB88-vdW single point on a slab in our DFT code, with a search for lower electronic states, 2 runs (90 to 95 atoms): 55 to 61 s each on 16 vCPUs (AMD EPYC).", "RPBE single point on a slab in our DFT code, with a search for lower electronic states, 2 runs (90 to 95 atoms): 47 to 63 s each on 16 vCPUs (AMD EPYC).", "rev-vdW-DF2 force constants of an adsorbate by finite differences in our DFT code (95 atoms): 374 s on 16 vCPUs (AMD EPYC)."]}